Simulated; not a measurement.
{"formula": "InAs", "crystal": "InAs", "space_group": "F-43m", "property": "how much a point defect lowers the lattice thermal conductivity", "of": {"defect": "Te on As's site", "site": "4c (0.25, 0.25, 0.25)", "charge": 1, "unpaired_electrons": 0, "guest's_distance_from_that_site_in_r²SCAN_Å": 0.0, "masses_amu": {"Te": 127.6, "As": 74.9}, "1e20_per_cm3_as_percent_of_the_atoms": 0.29}, "series": ["Defects on As's site in InAs, at a charge of +1, as scatterers of heat", "Te on As's site in InAs, at each charge, as a scatterer of heat", "Te on As's site in different crystals, at a charge of +1, as a scatterer of heat"], "method": {"programs": "VASP 6.6.1 for the forces, phono3py 4.13 for three-phonon scattering and the Boltzmann equation, FourPhonon 1.3 for four-phonon scattering, and our own scripts for the sum over the three lowest branches, isotope scattering (by Tamura's formula), relaxations, force constants and T-matrix", "steps": ["The defect's spin and starting structure were taken from a separate search of ours in VASP, among several structures. By that search's energies in r²SCAN+rVV10, set against HSE06's band edges, this is its stable charge for Fermi levels from 0 to 0.42 eV above the valence-band top, in a gap of 0.43 eV.", "It was relaxed in r²SCAN in supercells of 64 and 216 sites, and from r²SCAN's structure in HSE06 and in PBEsol in 64, each at that method's own lattice constants, in a uniform background charge. Since one k-point can distort a defect in the small supercell, r²SCAN relaxed it there with 4 symmetric ones, and the force that one alone then leaves was taken out of the other two methods' relaxations. Its distances and stretching constants are given for the large supercell in r²SCAN, and for the small one in the other two.", "In each of those, force constants were calculated for the guest and its first neighbours, and for any far-moved or spin-bearing atoms and their neighbours, by moves of ±0.02 Å, with symmetry used for equivalent atoms. In r²SCAN's small supercell that was done for the nearest 17 atoms, out to about the second neighbours, and every method takes the outer ones' part from there. HSE06 and PBEsol take the change from the small supercell to the large one from r²SCAN. Further out, to about 12 Å, the change in the force constants comes from the defect's strain and the pure crystal's third-order constants.", "Each phonon's rate of scattering is the T-matrix's, which holds to all orders for one defect in an endless crystal (after Mingo and others, 2010). It's averaged over the defect's orientations, multiplied by the concentration, and added to the phonon's other rates. A rate that is given for a frequency is a weighted mean over the phonons within about 12% of it, each scaled to it as the fourth power (or within about 20% and as the square, for the pure crystal's). So near a sharp resonance it can be far from the rate at that very frequency. Mass and bonds interfere, so their separate parts don't add up to the whole. A resonance here is a frequency at which one scattering channel's phase shift rises through an odd multiple of π/2, where that channel scatters as strongly as it can. It may be sharp or very broad, and is counted only if the shift goes on by at least 0.1π before it falls back. The shifts are found with the crystal's spectrum smoothed over about 0.2% of its highest frequency, so a resonance that needs a sharper feature of that spectrum, such as a flat band's edge, isn't counted. In 200 tests on coarser grids of frequencies and wavevectors, 96% gave the same result within 3%. In the others the lowest resonance moved by up to 60%, or was found on only one grid.", "The pure crystal was relaxed in each method, at 0 K and with no thermal expansion. HSE06's was relaxed in r²SCAN with the hybrid's change in the forces and stress added, as found in a supercell of 64 atoms.", "Its harmonic force constants come from moving each atom by ±0.02 Å, in r²SCAN in a supercell of 216 atoms. HSE06's and PBEsol's are those, plus the method's own difference from r²SCAN in 64 atoms. Each supercell has one k-point, away from Γ, and a cutoff of 420 eV. The host's In has its d shell in the PAW core. The dipoles' long-range part has VASP's Born charges in PBEsol, and the electronic permittivity in HSE06 from our DFT code. It's multiplied by 1.01 in HSE06 and 0.86 in PBEsol, as fitted to their distant force constants.", "Its third- and fourth-order constants were fitted to the forces in small, randomly shaken supercells, in r²SCAN and in PBEsol. HSE06 has no fit of its own. It takes r²SCAN's, with the third order multiplied by 1.03, the ratio of the two methods' cubic forces in one shaken supercell.", "The conductivity is the lattice's alone, with three-phonon, four-phonon and natural isotope scattering, and is a mean over directions unless one is named. Relaxation times were summed over a mesh of 29,791 wavevectors, except in the three lowest branches, which our own script summed over 6,000 distinct ones that crowd towards Γ. There the three- and four-phonon rates are interpolated, with the three-phonon ones near Γ calculated on meshes two and four times as fine. For longer waves than were calculated, both are taken to fall as the square of the frequency. What the full solution of the Boltzmann equation adds to the relaxation times' result was taken from a mesh of 9,261 wavevectors, and the tunnelling between branches was added."], "known_error": "This method missed our pass mark against measurements at 300 K. For 11 impurities that give few free carriers, r²SCAN's added thermal resistivity is typically off by a factor of 1.6, either way, where the mark was 1.5. The worst three are off by 2.5 to 3, and the conductivity itself typically by 22%. Of 21 pairs of their samples that differ clearly, 15 are in the right order. A twelfth impurity gave no result. It's much worse for dopants that give free carriers. For five in Si, 3C-SiC and GaN, the measured added resistivity is typically four times r²SCAN's, and can be far more, probably because the carriers' own scattering is left out. So these values aren't those of a crystal with that many free carriers. The change in the force constants is cut off beyond the nearest atoms, in every method alike. Against r²SCAN's own forces for a frozen sound wave, on ten dopants, that put the bonds' part of the scattering off by about 10% in the middle of the acoustic band, and by a typical factor of 1.5 (2.7 at worst) at the lowest frequencies tested, either way. Against published calculations of 12 defects, r²SCAN's added resistivity is within 40% for nine. For three shallow dopants it's about two to four times smaller than theirs, which we haven't explained."}, "results": {"r²SCAN": {"mean_conductivity_at_300_K_without_free_carriers_W_per_m_K": {"pure": 25.3, "1e17 per cm³": 25.3, "1e18 per cm³": 25.2, "1e19 per cm³": 24.0, "1e20 per cm³": 18.6, "1e21 per cm³": 10.4}, "defects_per_cm3_that_lower_it_by": {"a tenth": 2.3e+19, "half": 5.1e+20}, "with_1e20_defects_per_cm3": {"fall_at_300_K_percent": 26, "added_thermal_resistivity_at_300_K_m_K_per_kW": 14, "conductivity_at_300_K_with_part_of_the_scattering_W_per_m_K": {"the change of mass alone": 22.4, "the change of the bonds alone": 20.6}, "other_conductivities_W_per_m_K": {"at 200 K": {"pure": 42.9, "with_defects": 27.7}, "at 400 K": {"pure": 17.5, "with_defects": 13.9}, "at 600 K": {"pure": 10.3, "with_defects": 8.94}, "with boundaries that limit free paths to 20 nm, at 300 K": {"pure": 3.37, "with_defects": 2.98}, "with boundaries that limit free paths to 100 nm, at 300 K": {"pure": 7.73, "with_defects": 6.17}, "with boundaries that limit free paths to 1000 nm, at 300 K": {"pure": 16.4, "with_defects": 11.8}}, "below_which_half_of_the_heat_is_carried_by_relaxation_times_at_300_K": {"frequency_THz": {"pure": 1.1}, "free_path_nm": {"pure": 420}}, "mean_scattering_rates_of_phonons_at_300_K_per_ns": {"0.5 THz": {"by_the_defects": 0.031, "by_their_mass_alone": 0.014, "by_their_bonds_alone": 0.015, "in_the_pure_crystal": 2.8}, "1 THz": {"by_the_defects": 1.9, "by_their_mass_alone": 0.45, "by_their_bonds_alone": 0.96, "in_the_pure_crystal": 5.0}, "1.5 THz": {"by_the_defects": 24, "by_their_mass_alone": 6.2, "by_their_bonds_alone": 16, "in_the_pure_crystal": 29}, "2 THz": {"by_the_defects": 9.5, "by_their_mass_alone": 2.7, "by_their_bonds_alone": 7.9, "in_the_pure_crystal": 100}}}, "lowest_resonance": "none up to 2.8 THz, below which over 90% of the pure crystal's heat is carried", "the_guest's_neighbours": [{"to": "4 In", "distance_Å": 2.9, "stretching_constant_eV_per_Å2": 3.2}], "As's_neighbours_in_the_pure_crystal": [{"to": "4 In", "distance_Å": 2.65, "stretching_constant_eV_per_Å2": 5.2}], "principal_stiffnesses_against_moving_that_atom_alone_eV_per_Å2": {"Te": [6.6, 6.6, 6.6], "As in the pure crystal": [9.4, 9.4, 9.4]}}, "HSE06": {"mean_conductivity_at_300_K_without_free_carriers_W_per_m_K": {"pure": 28.4, "1e17 per cm³": 28.4, "1e18 per cm³": 28.3, "1e19 per cm³": 27.0, "1e20 per cm³": 20.9, "1e21 per cm³": 11.5}, "defects_per_cm3_that_lower_it_by": {"a tenth": 2.2e+19, "half": 4.9e+20}, "with_1e20_defects_per_cm3": {"fall_at_300_K_percent": 27, "added_thermal_resistivity_at_300_K_m_K_per_kW": 13, "conductivity_at_300_K_with_part_of_the_scattering_W_per_m_K": {"the change of mass alone": 25.2, "the change of the bonds alone": 23.2}, "other_conductivities_W_per_m_K": {"at 200 K": {"pure": 47.7, "with_defects": 31.0}, "at 400 K": {"pure": 19.9, "with_defects": 15.7}, "at 600 K": {"pure": 11.9, "with_defects": 10.2}, "with boundaries that limit free paths to 20 nm, at 300 K": {"pure": 3.5, "with_defects": 3.09}, "with boundaries that limit free paths to 100 nm, at 300 K": {"pure": 8.21, "with_defects": 6.53}, "with boundaries that limit free paths to 1000 nm, at 300 K": {"pure": 18.0, "with_defects": 12.9}}, "below_which_half_of_the_heat_is_carried_by_relaxation_times_at_300_K": {"frequency_THz": {"pure": 1.1}, "free_path_nm": {"pure": 470}}, "mean_scattering_rates_of_phonons_at_300_K_per_ns": {"0.5 THz": {"by_the_defects": 0.026, "by_their_mass_alone": 0.012, "by_their_bonds_alone": 0.013, "in_the_pure_crystal": 2.5}, "1 THz": {"by_the_defects": 1.3, "by_their_mass_alone": 0.35, "by_their_bonds_alone": 0.64, "in_the_pure_crystal": 4.1}, "1.5 THz": {"by_the_defects": 25, "by_their_mass_alone": 5.5, "by_their_bonds_alone": 13, "in_the_pure_crystal": 23}, "2 THz": {"by_the_defects": 12, "by_their_mass_alone": 3.1, "by_their_bonds_alone": 10, "in_the_pure_crystal": 88}}}, "lowest_resonance": "none up to 2.9 THz, below which over 90% of the pure crystal's heat is carried", "the_guest's_neighbours": [{"to": "4 In", "distance_Å": 2.88, "stretching_constant_eV_per_Å2": 3.3}], "As's_neighbours_in_the_pure_crystal": [{"to": "4 In", "distance_Å": 2.65, "stretching_constant_eV_per_Å2": 5.3}], "principal_stiffnesses_against_moving_that_atom_alone_eV_per_Å2": {"Te": [6.8, 6.8, 6.8], "As in the pure crystal": [9.8, 9.8, 9.8]}}, "PBEsol": {"mean_conductivity_at_300_K_without_free_carriers_W_per_m_K": {"pure": 21.6, "1e17 per cm³": 21.5, "1e18 per cm³": 21.4, "1e19 per cm³": 20.5, "1e20 per cm³": 16.1, "1e21 per cm³": 9.16}, "defects_per_cm3_that_lower_it_by": {"a tenth": 2.4e+19, "half": 5.7e+20}, "with_1e20_defects_per_cm3": {"fall_at_300_K_percent": 25, "added_thermal_resistivity_at_300_K_m_K_per_kW": 16, "conductivity_at_300_K_with_part_of_the_scattering_W_per_m_K": {"the change of mass alone": 19.3, "the change of the bonds alone": 17.8}, "other_conductivities_W_per_m_K": {"at 200 K": {"pure": 37.1, "with_defects": 24.4}, "at 400 K": {"pure": 14.6, "with_defects": 11.8}, "at 600 K": {"pure": 8.51, "with_defects": 7.45}, "with boundaries that limit free paths to 20 nm, at 300 K": {"pure": 3.21, "with_defects": 2.83}, "with boundaries that limit free paths to 100 nm, at 300 K": {"pure": 7.06, "with_defects": 5.65}, "with boundaries that limit free paths to 1000 nm, at 300 K": {"pure": 14.2, "with_defects": 10.4}}, "below_which_half_of_the_heat_is_carried_by_relaxation_times_at_300_K": {"frequency_THz": {"pure": 1.0}, "free_path_nm": {"pure": 360}}, "mean_scattering_rates_of_phonons_at_300_K_per_ns": {"0.5 THz": {"by_the_defects": 0.041, "by_their_mass_alone": 0.017, "by_their_bonds_alone": 0.02, "in_the_pure_crystal": 3.2}, "1 THz": {"by_the_defects": 3.6, "by_their_mass_alone": 0.68, "by_their_bonds_alone": 1.8, "in_the_pure_crystal": 7.5}, "1.5 THz": {"by_the_defects": 20, "by_their_mass_alone": 5.8, "by_their_bonds_alone": 16, "in_the_pure_crystal": 40}, "2 THz": {"by_the_defects": 8.2, "by_their_mass_alone": 2.9, "by_their_bonds_alone": 6.4, "in_the_pure_crystal": 110}}}, "lowest_resonance": "none up to 2.6 THz, below which over 90% of the pure crystal's heat is carried", "the_guest's_neighbours": [{"to": "4 In", "distance_Å": 2.88, "stretching_constant_eV_per_Å2": 3.3}], "As's_neighbours_in_the_pure_crystal": [{"to": "4 In", "distance_Å": 2.65, "stretching_constant_eV_per_Å2": 5.2}], "principal_stiffnesses_against_moving_that_atom_alone_eV_per_Å2": {"Te": [6.4, 6.4, 6.4], "As in the pure crystal": [9.1, 9.1, 9.1]}}}, "agreement": "At 300 K, 1e20 of these defects per cm³ lower the mean conductivity by 26% in r²SCAN, 27% in HSE06 and 25% in PBEsol. So the methods roughly agree on the added resistivity, whose largest value is 1.23 times the smallest. Beside that of the As that it replaces, the guest's mean stiffness is 30% lower in r²SCAN, 30% lower in HSE06 and 30% lower in PBEsol. In every method the change of the bonds alone scatters more than that of mass. None of them has a resonance in the range that was searched.", "structure": {"host": {"cell_in_Å": {"r²SCAN": {"a": 6.131}, "HSE06": {"a": 6.109}, "PBEsol": {"a": 6.123}}, "sites_in_r²SCAN": [["In", "4a", 0.0, 0.0, 0.0], ["As", "4c", 0.25, 0.25, 0.25]], "starting_structure": "a measured one from the Crystallography Open Database"}, "the_guest's_place_in_r²SCAN_as_fractions_of_the_cell": [0.25, 0.25, 0.25], "nearby_atoms_in_r²SCAN_in_Å_from_the_guest_with_x_along_a_and_y_in_the_plane_of_a_and_b": [["Te", 0.0, 0.0, 0.0], ["In", -1.68, -1.68, -1.67], ["In", 1.67, 1.67, -1.67], ["In", 1.67, -1.68, 1.68], ["In", -1.68, 1.67, 1.68], ["As", 3.1, 3.1, 0.02], ["As", -3.1, -3.1, 0.02], ["As", -3.1, 0.02, -3.1], ["As", -0.02, 3.1, -3.1], ["As", 3.1, 0.02, 3.1], ["As", -0.02, -3.1, 3.1], ["As", 3.1, -3.1, -0.02], ["As", 0.02, -3.1, -3.1], ["As", 3.1, -0.02, -3.1], ["As", -3.1, 3.1, -0.02], ["As", -3.1, -0.02, 3.1], ["As", 0.02, 3.1, 3.1]]}, "notes": {"on all the methods": ["These values are for this defect alone, spread at random, with no clusters or precipitates. The higher concentrations may be far more than the crystal can dissolve.", "A charged defect comes with free carriers or with other defects that balance its charge, and their own scattering is left out, as is any heat that carriers conduct. For a shallow dopant, the free carriers can scatter more than the dopant does.", "The charge's pull on the ions is included only within the supercell. In 16 tests in r²SCAN, carrying it on to 11 Å by Coulomb's law typically raised the added resistivity by about 10% (from −4 to +21%), so it's probably a little low here, unless other charges screen that pull. The rates at the lowest frequencies typically rose by half, and at most nearly threefold, while some others fell. In 56 more tests it moved the lowest resonance by over 10% in about a tenth, and at most by a factor of two.", "Spin–orbit coupling is left out.", "In r²SCAN, the added resistivity at 1e20 per cm³ changes by 1.7% without the finest mesh of wavevectors, by relaxation times, and by 1.5% if the second neighbours' own force constants come from the strain alone.", "The pure crystal's band gap closes, or nearly so, at Γ in r²SCAN and PBEsol. The supercells' k-points avoid Γ, and have a gap.", "The pure crystal's own force constants and scattering rates were calculated once beforehand, in 125 core-hours, which the runs below leave out.", "VASP prints its BRMIX warning once in a charged cell's first, rough run, since that starts from neutral atoms' density. That one is harmless."]}, "run_times": ["r²SCAN relaxation in VASP, 6 runs (64 to 216 atoms): 481 to 1,760 s each on 32 vCPUs (AMD EPYC, Intel Xeon).", "r²SCAN relaxation in VASP (64 atoms): 92 s on 16 vCPUs (Intel Xeon).", "r²SCAN force constants in VASP (64 atoms): 590 s on 16 vCPUs (Intel Xeon).", "the change in the force constants, and the supercell's stability, 4 runs: 1 to 4 s each on 4 vCPUs (Intel Xeon).", "r²SCAN force constants in VASP, 2 runs (216 atoms): 1,457 to 2,351 s each on 32 vCPUs (AMD EPYC, Intel Xeon).", "the T-matrix, and the Boltzmann equation in phono3py, 3 runs: 376 to 468 s each on 16 vCPUs (AMD EPYC, Intel Xeon).", "the scattering's phase shifts, for any resonances, 3 runs: 90 to 118 s each on 16 vCPUs (AMD EPYC, Intel Xeon).", "HSE06 relaxation in VASP (64 atoms): 374 s on 16 vCPUs (Intel Xeon).", "HSE06 force constants in VASP (64 atoms): 1,191 s on 16 vCPUs (Intel Xeon).", "PBEsol relaxation in VASP (64 atoms): 105 s on 16 vCPUs (Intel Xeon).", "PBEsol force constants in VASP (64 atoms): 198 s on 16 vCPUs (Intel Xeon)."]}